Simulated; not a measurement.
{"formula": "Mg2SnF6", "space_group": "P-31m", "property": "refractive index and optical absorption", "method": {"name": "r²SCAN by independent particles, moved to HSE06's gap, without excitons, local fields, phonons or spin–orbit coupling", "program": "dft", "known_error": "In our tests on 54 crystals with direct gaps over 1.2 eV, it missed the refractive index measured below the gap by 3% on average, while Abbe numbers were about a quarter too high, and absorption near the edge was often only half the measured."}, "notes": ["The onsets rest on HSE06's gap, which is too narrow in such halides, and leave out excitons, which lower a real edge and so take back part of that error. In our tests on five, that gap lay from 1.5 eV under the measured edge of absorption to 0.3 above it.", "The remaining notes are on the crystal's structure and ground state.", "The gap of a halide in r²SCAN is typically 25 to 35% too narrow, by our tests."], "values": {"refractive_index_at_long_wavelengths": 1.58, "electronic_permittivity": 2.5, "refractive_index_at_589_nm": 1.61, "birefringence_at_long_wavelengths": 0.001, "birefringence_at_589_nm": 0.0, "abbe_number": 33, "onset_of_direct_absorption_at_1_per_μm_eV": 5.66, "onset_above_band_gap_eV": 0.17, "onset_of_direct_absorption_at_10_per_μm_eV": 5.81, "direct_absorption_at_589_nm_per_μm": 0, "efficiency_of_an_ideal_solar_cell_0.5_μm_thick_by_direct_absorption_percent": 0.0}, "structure": {"cell": {"a": 5.255, "c": 5.095}, "sites": [["Mg", "2c", "1/3", "2/3", 0], ["Sn", "1b", 0, 0, 0.5], ["F", "6k", 0.3669, 0, 0.2109]], "relaxed_in": "r²SCAN", "starting_structure": "a calculated one from the Alexandria database"}, "ground_state": {"method": "r²SCAN", "program": "dft", "energy_above_hull_meV_per_atom": 64, "magnetic_order": "none"}, "notes_on_the_results": {"notes": ["Every transition is moved up by 0.87 eV, which makes the least direct gap 5.64 eV, as in HSE06. The band gap in HSE06 is 5.49 eV, and without phonons nothing is absorbed between the two.", "The transition across r²SCAN's least direct gap, at A, is allowed: its Kane energy 2|p|²/m is 2.59 eV, as a mean over polarisations (0.00 across c and 7.8 along c).", "Some polarisation reaches 1 per μm at 5.64 eV, and at 5.77 eV all of them do, a spread of 0.13 eV. By axis, it is first reached at 5.77 eV across c and 5.64 eV along c.", "Up to 13 eV, the mean ε₂, smoothed, has peaks of 3.7 at 6.5 eV, 4.6 at 7.0 eV and 2.4 at 10.3 eV."]}, "run_times": {"this_property": ["HSE06 single point with band energies (9 atoms, 4×4×4 k-mesh, bands at 2 k-points): 13 s on 16 vCPUs (Intel Xeon).", "r²SCAN single point with independent-particle optics, 2 runs (9 atoms, 150 k-points): 7 s (1 k-point for the optics, 18 empty bands) and 84 s (28 empty bands) on 4 vCPUs (AMD EPYC).", "Together these used 9.5 vCPU-minutes."]}}